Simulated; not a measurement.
{"formula": "Eu2Co(SO4)2(TeO3)2", "space_group": "P-1", "property": "magnetic ground state among collinear orders", "method": {"name": "r²SCAN+U (U = 2.3 eV on Co)", "program": "dft", "known_error": "On oxides and halides with a U in our tests, it told rightly whether a magnet has a net moment or is an antiferromagnet in 158 of 184, missed measured ordered moments by 0.3 μB on average, and gave an order to 10 of 11 that really have none. Its competing phases and elements may have used one too. Put on one zero, their energies agreed within 0.13 meV per atom in nine of ten, but about one magnetic run in fifty ended in another state."}, "notes": ["The moments are spins alone, and a site's is that within a sphere whose radius is about 0.4 of its atom's shortest bond.", "The values with spin–orbit coupling rest on a further run, with no atom moved and the spins started along c. All the others leave it out.", "The polarisation is averaged over about 0.1 eV.", "r²SCAN can make the volume of a compound of divalent Eu 5% too small. It also binds trivalent Eu too weakly, by about 0.6 eV for each Eu atom beyond its usual error, in our test against measurement."], "caution": "Some of these results are doubtful; see the notes after them.", "values": {"magnetic_order": "ferromagnetic", "kind_of_order_is_decided_in_this_method": false, "net_moment_μB_per_formula_unit": 15.0, "magnetisation_T": 0.59, "site_moments_μB": {"Eu": 6.08, "Co": 2.43}, "spin_polarisation_at_fermi_level_percent": 100, "whole_band_gap_of_the_insulating_spin_eV": 3.41, "with_spin_orbit": {"sizes_of_spin_moments_μB": {"Eu": 6.05, "Co": 2.44}, "net_spin_moment_μB_per_formula_unit": 14.95}, "without_it_on_the_same_k_points": {"sizes_of_spin_moments_μB": {"Eu": 6.08, "Co": 2.43}, "net_spin_moment_μB_per_formula_unit": 15.0}, "list_of_orders": [{"order": "parallel spins", "energy_meV_per_magnetic_atom": 0}, {"order": "spins opposed in none of the Co–Co pairs at 5.27 Å, all of the Eu–Eu pairs at 3.88 Å, none at 4.27 Å and none at 6.96 Å", "energy_meV_per_magnetic_atom": 1.0}, {"order": "spins opposed in none of the Co–Co pairs at 5.27 Å, none of the Eu–Eu pairs at 3.88 Å, all at 4.27 Å and none at 6.96 Å", "energy_meV_per_magnetic_atom": 1.7}, {"order": "spins opposed in all of the Co–Co pairs at 5.27 Å, all of the Eu–Eu pairs at 3.88 Å, none at 4.27 Å and none at 6.96 Å", "energy_meV_per_magnetic_atom": 9.9}, {"order": "Co opposed to Eu", "energy_meV_per_magnetic_atom": 10.5}]}, "structure": {"cell": {"a": 5.275, "b": 7.947, "c": 8.207, "alpha": 63.31, "beta": 73.28, "gamma": 85.29}, "sites": [["Eu", "2i", 0.0793, 0.252, 0.5137], ["Co", "1a", 0, 0, 0], ["Te", "2i", 0.4872, 0.7291, 0.1559], ["S", "2i", 0.2385, 0.7524, 0.755], ["O", "2i", 0.1105, 0.5913, 0.7593], ["O", "2i", 0.1215, 0.7723, 0.9308], ["O", "2i", 0.1887, 0.9217, 0.5884], ["O", "2i", 0.251, 0.9242, 0.1588], ["O", "2i", 0.2633, 0.5635, 0.3922], ["O", "2i", 0.2746, 0.183, 0.7624], ["O", "2i", 0.4753, 0.2718, 0.2702]], "relaxed_in": "r²SCAN+U (U = 2.3 eV on Co)", "starting_structure": "a calculated one from the Materials Project"}, "ground_state": {"method": "r²SCAN+U", "program": "dft", "energy_above_hull_meV_per_atom": 0}, "notes_on_the_results": {"notes": ["By their coarse meshes of k-points, the list's energies can be several meV off.", "Its Eu has a moment of about 6 μB, which marks it as trivalent, or nearly so. The real trivalent ion has no moment in its ground state, since its orbital moment, which is left out here, cancels its spin. r²SCAN+U also puts its one empty majority-spin 4f level at or just above the Fermi level, which closes any real gap or makes it far too narrow.", "The magnetic order is undecided, since the lowest states are too close to rank with confidence. One of them has opposed spins and no net moment, and the values are for another.", "This is the lowest state found from 18 collinear starts. The list's distances and energies, per Eu or Co atom, are from rougher runs with fewer k-points, on the structure relaxed from parallel spins. With the full k-points, and relaxed only where that promised a gain, the best other state lies 1.1 meV per Eu or Co atom higher. The list leaves out further states, from +2.8 up.", "The electrons with a U may settle in several states, and this is the lowest that a search found in this cell. A run that starts from free atoms' orbitals, with high parallel spins, ends instead in another metallic state. Before DFT's relaxation, which may have begun from a structure that a learned potential had relaxed, that lies 7 meV per atom above the lowest state that a search of the orbitals finds.", "The ground state's Fermi level lies about 0.2 eV below a gap of about 2.9 eV, with 2 holes between them for every 21 atoms. It is a half-metal, with its gap in the minority spin. r²SCAN puts europium's filled 4f states too high, which often closes a gap, and then makes its magnetic order and spin polarisation unreliable. In that functional the crystal's electrons nearly fill whole bands, so the real one may well be a semiconductor."]}}